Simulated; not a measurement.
{"formula": "KV5S8", "space_group": "Cm", "property": "lattice thermal conductivity", "of": {"temperature_K": 300}, "method": {"name": "the phonons' Boltzmann equation with three-phonon, four-phonon and isotope scattering but none by spins, and wave-like tunnelling between branches, on forces from r²SCAN", "program": "The DFT code, phono3py 4.13 and FourPhonon 1.3, with our own scripts for the force constants", "known_error": "In our test of r²SCAN near 300 K on 44 crystals that are bonded in three dimensions, it lay typically 13% above single crystals' measured values and 50% above polycrystals', and one in ten was off by a factor of 2. None of those was a metal or a magnet, or held hydrogen."}, "notes": ["The crystal is taken as perfectly ordered, and any mixing of its elements on one kind of site, as in a solid solution, would usually lower the conductivity, and greatly if their masses differ widely.", "The conductivity is a mean over directions, for the perfect lattice as it is at 0 K, whether or not that survives to this temperature.", "The force constants were fitted to the forces in 142 randomly displaced supercells, without the long-range forces of Born charges, for which the crystal's gap in r²SCAN is too narrow.", "The forces are those of the ferrimagnetic state that was calculated, at 0 K. Heat that the spins carry is left out, and so is their scattering of phonons. That scattering would lower the lattice's part, above all where the spins are disordered. In our test at 300 K, MnF₂, MnO and MnTe, and NiO and Fe₂O₃ with a U, came out at 0.7 to 1.4 times their measured conductivities, but Cr₂O₃ at 3.4 times.", "The strongest bonds set the cubic forces' share, which says little of a loosely held atom.", "The carriers' medians are weighted by the heat that each mode carries, and that of the free path needn't be the product of the other two. These medians follow whichever modes still carry the heat, so more scattering can raise them.", "The carriers' speed along a direction is only its part that way, and the figures that name no direction are of the mean.", "Branches are counted from the lowest at each wavevector.", "The phonons' mesh has 630 wavevectors, and a listed mode's share of the heat is that of all its equivalent wavevectors together. The modes nearest Γ also stand for the longer waves that the mesh misses, so their shares, and those of the lowest frequencies, depend on the mesh.", "Tunnelling between branches is in the conductivity, and is left out of the shares of the heat and of the medians.", "An element's sites are numbered in the order in which the structure lists them.", "The heat capacity and the diffusivity too are the vibrations' alone.", "Wavevectors q are in the reciprocal axes of the conventional cell.", "The remaining notes are on the crystal's structure and ground state.", "r²SCAN can choose the wrong magnetic order, or give one to a crystal that really has none."], "caution": "The crystal's structure or ground state is in some doubt; see the notes after the results.", "structure": {"cell": {"a": 17.658, "b": 3.504, "c": 8.584, "beta": 105.26}, "sites": [["K", "2a", 0, 0, 0], ["V", "2a", 0.1521, 0, 0.4851], ["V", "2a", 0.2143, 0, 0.8561], ["V", "2a", 0.5082, 0, 0.4981], ["V", "2a", 0.792, 0, 0.1544], ["V", "2a", 0.8456, 0, 0.5263], ["S", "2a", 0.0771, 0, 0.6681], ["S", "2a", 0.2616, 0, 0.3439], ["S", "2a", 0.3403, 0, 0.0163], ["S", "2a", 0.4187, 0, 0.6813], ["S", "2a", 0.5866, 0, 0.3161], ["S", "2a", 0.6655, 0, 0.993], ["S", "2a", 0.7388, 0, 0.6634], ["S", "2a", 0.9266, 0, 0.3447]], "relaxed_in": "r²SCAN", "starting_structure": "a calculated one from the Materials Project"}, "values": {"conductivity_W_per_m_K": 3.8, "conductivity_by_axis_W_per_m_K": {"a": 2.6, "b": 6.4, "c": 2.4}, "principal_conductivities_W_per_m_K": [2.2, 2.9, 6.4], "isotopically_pure_conductivity_W_per_m_K": 3.9, "conductivity_in_100_nm_grains_W_per_m_K": 2.8, "conductivity_by_axis_within_one_100_nm_grain_W_per_m_K": {"a": 1.7, "b": 5.0, "c": 1.6}, "frequency_below_which_heat_is_carried_in_100_nm_grains_cm-1": {"50%": 77, "90%": 173}, "percent_of_heat_by_the_lowest_three_branches_in_100_nm_grains": 56, "lattice_thermal_diffusivity_mm2_per_s": 1.9, "isochoric_heat_capacity_MJ_per_m3_K": 2.02, "heat_carriers": {"median_free_path_nm": 30, "median_speed_km_per_s": 3.0, "median_lifetime_ps": 9.0, "percent_of_heat_capacity_that_carries_half_the_heat": 0.95}, "heat_carriers_along_the_best_direction": {"median_speed_km_per_s": 2.2, "median_lifetime_ps": 6.3, "percent_of_heat_capacity_that_carries_half_the_heat": 1.4}, "heat_carriers_along_the_worst_direction": {"median_speed_km_per_s": 2.0, "median_lifetime_ps": 15, "percent_of_heat_capacity_that_carries_half_the_heat": 0.24}, "frequency_below_which_heat_is_carried_cm-1": {"50%": 61, "90%": 150}, "percent_of_heat_by_frequency_cm-1": {"0 to 20": 3, "20 to 40": 21, "40 to 60": 26, "60 to 80": 14, "80 to 100": 10, "100 to 120": 10, "120 to 140": 7, "140 to 160": 2, "160 to 180": 3, "180 to 200": 3, "over 200": 4}, "percent_of_heat_by_branch": {"1": 21, "2": 24, "3": 23, "4": 5, "5": 4, "6": 4, "7 to 42": 20}, "modes_that_carry_the_most_heat": [{"branch": 3, "at": "q = (0, 1/15, 0)", "equivalent_wavevectors": 2, "frequency_cm-1": 40, "speed_km_per_s": 6.2, "lifetime_ps": 28, "percent_of_heat": 2.9}, {"branch": 3, "at": "q = (1/3, 0, 0)", "equivalent_wavevectors": 2, "frequency_cm-1": 36, "speed_km_per_s": 5.4, "lifetime_ps": 31, "percent_of_heat": 2.4}, {"branch": 3, "at": "q = (1/3, 1/15, −1/7)", "equivalent_wavevectors": 4, "frequency_cm-1": 53, "speed_km_per_s": 5.2, "lifetime_ps": 18, "percent_of_heat": 2.2}, {"branch": 3, "at": "q = (0, 0, 1/7)", "equivalent_wavevectors": 2, "frequency_cm-1": 32, "speed_km_per_s": 5.6, "lifetime_ps": 29, "percent_of_heat": 2.1}, {"branch": 2, "at": "q = (0, 1/15, 1/7)", "equivalent_wavevectors": 4, "frequency_cm-1": 31, "speed_km_per_s": 3.5, "lifetime_ps": 35, "percent_of_heat": 1.9}, {"branch": 3, "at": "q = (1/3, 1/15, 0)", "equivalent_wavevectors": 4, "frequency_cm-1": 55, "speed_km_per_s": 5.8, "lifetime_ps": 12, "percent_of_heat": 1.8}, {"branch": 2, "at": "q = (1/3, 1/15, 0)", "equivalent_wavevectors": 4, "frequency_cm-1": 32, "speed_km_per_s": 3.4, "lifetime_ps": 32, "percent_of_heat": 1.7}, {"branch": 1, "at": "q = (0, 0, 1/7)", "equivalent_wavevectors": 2, "frequency_cm-1": 18, "speed_km_per_s": 3.1, "lifetime_ps": 73, "percent_of_heat": 1.6}], "heat_capacity_weighted_anharmonic_linewidth_percent_of_frequency": 1.5, "cubic_forces_at_classical_thermal_displacements_percent_of_harmonic": 17, "four_phonon_percent_of_heat_carrying_phonons_scattering": 14, "tunnelling_percent_of_conductivity": 5}, "ground_state": {"method": "r²SCAN", "program": "dft", "energy_above_hull_meV_per_atom": 0, "magnetic_order": "ferrimagnetic"}, "notes_on_the_results": {"notes": ["The direction of the lowest principal value lies 30° from c.", "The conductivity would be 20% higher without four-phonon scattering, and 1% lower in the relaxation-time approximation.", "Our own correction for the longest sound waves, which phono3py's mesh samples poorly, gives 12% of the conductivity.", "The grains' walls are taken to scatter every phonon. The conductivity in grains includes 0.18 W/(m K) of tunnelling, which was calculated again with the walls' scattering added to the modes' widths. The values by axis within one grain include tunnelling.", "Tunnelling isn't calculated again for the mean values without four-phonon scattering and with one isotope of each element, but is held at 0.17 W/(m K).", "By the fitted force constants, the lowest optical mode at Γ is 80 cm⁻¹, moving the atoms mostly along a, with 70% of its kinetic energy on K, 16% on V and 14% on S; and the lowest mode of the waves that double the cell, at q = (1, 0, 1/2), is 47 cm⁻¹, with 50% of its kinetic energy on V (14% on V3 and 13% on V2) and 48% on S. A mode can be low because its atoms are heavy, so these shares needn't show which atom is held most loosely.", "A separate calculation of its harmonic spectrum, by frozen waves, found no imaginary mode at its own wavevectors.", "The remaining notes are on the crystal's structure and ground state.", "The crystal's relaxation began in space group C2/m with 14 atoms in the primitive cell, and didn't keep that symmetry.", "Against the structure on which the magnetic orders were first compared, the lowest one's relaxation shifts atoms by up to 0.13 Å.", "Calculated moments can open a gap as narrow as this crystal's in one that is really a metal, as r²SCAN's do in TaSe₂, though a real gap may also be wider."]}, "run_times": {"this_property": ["Drawing of randomly displaced supercells: 2 s on 4 vCPUs (AMD EPYC).", "r²SCAN single point, 146 runs (spin-polarised): from 29 s (42 atoms, 21 k-points) to 4.0 min (70 atoms, 3×3×3 k-mesh) on 16 vCPUs (AMD EPYC), summing to 3.5 h.", "phono3py and FourPhonon, phonon Boltzmann transport with three-phonon scattering and randomly sampled four-phonon processes, after a fit of force constants to given forces (14 atoms, 630 three-phonon q-points): 10 min on 16 vCPUs (AMD EPYC).", "Together these used 59 vCPU-hours."]}}